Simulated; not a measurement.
{"formula": "Bi2SeSI2", "space_group": "Pm", "property": "spin–orbit splittings at the band edges", "method": {"name": "r²SCAN with spin–orbit coupling", "program": "dft", "known_error": "In our tests on 11 semiconductors with no atom heavier than tellurium, r²SCAN's split-off energies were typically 5% under the measured ones (in Carrier and Wei, arXiv:cond-mat/0403409), while its gaps are usually too narrow, and its spin splittings have had only one test against measurement (Sakano et al., arXiv:1205.3005)."}, "notes": ["The bands, and so the gap, were made self-consistent with spin–orbit coupling, with no atom moved.", "Coordinates of k are in the reciprocal axes of the conventional cell.", "The remaining notes are on the crystal's structure and ground state.", "Without spin–orbit coupling, the gap in r²SCAN+rVV10 of a compound of Pb, Bi or Po can be far wider than the real one, as it is in PbTe and Bi₂Te₃.", "With spin–orbit coupling a gap in r²SCAN+rVV10 is usually too narrow, so it needn't be nearer the real one than the gap without."], "structure": {"cell": {"a": 6.788, "b": 4.186, "c": 7.468, "beta": 92.93}, "sites": [["Bi", "1a", 0, 0, 0], ["Bi", "1b", 0.0352, 0.5, 0.4392], ["Se", "1a", 0.2659, 0, 0.2984], ["S", "1b", 0.7983, 0.5, 0.1418], ["I", "1a", 0.7343, 0, 0.6118], ["I", "1b", 0.2989, 0.5, 0.8273]], "relaxed_in": "r²SCAN+rVV10", "starting_structure": "a calculated one from the Open Quantum Materials Database"}, "values": {"r²SCAN_gap_without_the_coupling_eV": 1.7, "r²SCAN_gap_with_the_coupling_eV": 0.89, "valence_top_at": "near k = (0, 0.13, 0.5)", "conduction_bottom_at": "near k = (0.5, 0.01, 0)", "valence_spin_splitting_meV": 83, "conduction_spin_splitting_meV": 12, "conduction_spin_splitting_coefficient_α_eV_Å": 0.38}, "ground_state": {"method": "r²SCAN+rVV10", "program": "dft", "energy_above_hull_meV_per_atom": 22, "magnetic_order": "none"}, "notes_on_the_results": {"notes": ["Without the coupling, neither edge is a threefold level that lies clear of the other bands, so no split-off energy is given.", "Spins at the valence edge: the band's two branches lie 83 meV apart. The edge lies 0.188 Å⁻¹ from the zone-boundary point k = (0, 0, 0.5), where time reversal makes them meet, and 54 meV higher than the band there. The mean of the two branches is higher at the edge too, and without the coupling the edge already lies 0.15 Å⁻¹ from that point. So it has been moved by something besides the splitting, and no linear coefficient describes it. Close to that point the band's branches part by 2αk, with α of 0.52 eV Å along [0 1 0], 0.11 roughly along [0 0 1], and next to nothing at right angles to both, which doesn't count as the edge's.", "Spins at the conduction edge: the band's two branches lie 12 meV apart. The edge lies 0.016 Å⁻¹ from the zone-boundary point k = (0.5, 0, 0), where time reversal makes them meet, and under 1 meV lower than the band there. Near that point they part by 2αk, with a linear coefficient α of 0.38 eV Å along [0 1 0], 0.18 along [0 0 1], and next to nothing at right angles to both. The spins circle round the point at right angles to k, in Rashba's pattern. Their component along any one axis makes up at most 74% of their squared length, with each direction of k weighted by its splitting squared. Rashba's pattern makes up 94% of the spins' squared length, with the same weights."]}, "run_times": {"this_property": ["r²SCAN single point, 2 runs (6 atoms): 7 s (48 k-points) and 15 s (180 k-points) on 4 vCPUs (AMD EPYC).", "r²SCAN single point with band energies, 2 runs (6 atoms, 48 k-points): 14 s (bands at 42 k-points) and 17 s (bands at 102 k-points) on 4 vCPUs (AMD EPYC).", "r²SCAN+SOC single point with band energies (6 atoms, 48 k-points, with a search for the band edges over many further k-points): 27 s on 16 vCPUs (AMD EPYC).", "Together these used 11 vCPU-minutes."]}}